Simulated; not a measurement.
{"formula": "C15H19ClN2OS", "space_group": "P-1", "property": "orbital make-up of the electronic states", "method": {"name": "r²SCAN+rVV10, with Löwdin's projections of the states", "program": "our DFT code", "known_error": "In our tests on 61 crystals, our DFT code and VASP agreed within 0.05 eV on a centre and 1 point on a share nine times in ten, but another choice of orbitals often changes a share by 10 to 60% of itself, and typically moves a centre by 0.1 eV, or by 0.3 for an early metal's d and 0.7 for a metal's p."}, "notes": ["Our DFT code projects the states on free atoms' orbitals, made orthogonal by Löwdin's method, and our own script averages over energy, so counts and shares are approximate.", "A shell's centre is the mean energy of the middle 80% of its filled states, over all its element's atoms, and its marks are the means around their 10% and 90% points. Its count includes its share of the bonds, so a formally empty shell has one too.", "Energies are from the valence-band top, and states are counted down to −12 eV. A shell may have gaps between its marks, so its centre is a mean and needn't be a level. Weight in a distant band can pull a mark far out, and the centre too.", "The shares of the highest filled and the lowest empty state are means over any states that are degenerate with them. Those within 0.3 eV can differ, since a flatter band nearby can outweigh that state.", "The rest of the states lies in shells that aren't named, such as most elements' outer s, or in no orbital, as between the atoms.", "The remaining notes are on the crystal's structure and ground state.", "In a crystal of molecules, the gap in r²SCAN+rVV10 was typically 35 to 45% narrower than by G₀W₀ in our tests."], "caution": "Some of these results are doubtful; see the notes after them.", "values": {"filled_shells": {"C 2p": {"electrons_per_atom": 2.8, "centre_eV": -5.08, "lower_mark_eV": -9.5, "upper_mark_eV": -1.9}, "H 1s": {"electrons_per_atom": 0.7, "centre_eV": -5.38, "lower_mark_eV": -9.8, "upper_mark_eV": -2.4}, "O 2p": {"electrons_per_atom": 4.6, "centre_eV": -3.39, "lower_mark_eV": -6.7, "upper_mark_eV": -1.1}, "N 2p": {"electrons_per_atom": 3.4, "centre_eV": -5.65, "lower_mark_eV": -10.3, "upper_mark_eV": -0.9}, "S 3p": {"electrons_per_atom": 4.4, "centre_eV": -1.15, "lower_mark_eV": -4.8, "upper_mark_eV": 0.0}, "Cl 3p": {"electrons_per_atom": 5.1, "centre_eV": -3.62, "lower_mark_eV": -6.9, "upper_mark_eV": -1.7}}, "shares_within_0.3_eV_of_the_valence_band_top_percent": {"S 3p": 78, "N 2p": 10, "C 2p": 5, "H 1s": 2, "O 2p": 2, "the rest": 2}, "shares_within_0.3_eV_of_the_conduction_band_bottom_percent": {"C 2p": 70, "O 2p": 12, "N 2p": 6, "S 3p": 4, "Cl 3p": 2, "H 1s": 1, "the rest": 5}, "shares_of_the_highest_filled_state_percent": {"S 3p": 84, "N 2p": 7, "C 2p": 4, "H 1s": 1, "O 2p": 1, "the rest": 2}, "shares_of_the_lowest_empty_state_percent": {"C 2p": 69, "O 2p": 12, "N 2p": 7, "S 3p": 3, "Cl 3p": 2, "H 1s": 1, "the rest": 5}}, "structure": {"cell": {"a": 4.786, "b": 11.247, "c": 14.868, "alpha": 69.95, "beta": 84.02, "gamma": 80.98}, "sites": [["C", "2i", 0.0119, 0.0498, 0.3551], ["C", "2i", 0.0533, 0.6051, 0.0804], ["C", "2i", 0.0688, 0.1277, 0.1823], ["C", "2i", 0.1225, 0.9514, 0.8227], ["C", "2i", 0.1307, 0.1294, 0.2715], ["C", "2i", 0.1739, 0.0298, 0.6517], ["C", "2i", 0.1713, 0.3945, 0.7088], ["C", "2i", 0.2063, 0.2118, 0.0945], ["C", "2i", 0.2464, 0.03, 0.7396], ["C", "2i", 0.2684, 0.6096, 0.5944], ["C", "2i", 0.2949, 0.4671, 0.6099], ["C", "2i", 0.2853, 0.5614, 0.7731], ["C", "2i", 0.3166, 0.4191, 0.7864], ["C", "2i", 0.3486, 0.2277, 0.9274], ["C", "2i", 0.4068, 0.6339, 0.6735], ["H", "2i", 0.0216, 0.5351, 0.0484], ["H", "2i", 0.0564, 0.5741, 0.286], ["H", "2i", 0.0438, 0.6489, 0.5944], ["H", "2i", 0.0649, 0.0495, 0.4242], ["H", "2i", 0.0617, 0.5987, 0.7802], ["H", "2i", 0.1581, 0.681, 0.0286], ["H", "2i", 0.1784, 0.9514, 0.8916], ["H", "2i", 0.1891, 0.5575, 0.1402], ["H", "2i", 0.1904, 0.4496, 0.5544], ["H", "2i", 0.1968, 0.292, 0.7211], ["H", "2i", 0.2789, 0.0657, 0.0383], ["H", "2i", 0.2772, 0.1921, 0.2745], ["H", "2i", 0.3622, 0.6603, 0.5241], ["H", "2i", 0.3974, 0.09, 0.7438], ["H", "2i", 0.3781, 0.736, 0.6632], ["H", "2i", 0.392, 0.5773, 0.8289], ["H", "2i", 0.3643, 0.3958, 0.3314], ["H", "2i", 0.5194, 0.4295, 0.6036], ["H", "2i", 0.459, 0.6166, 0.2195], ["O", "2i", 0.2791, 0.3135, 0.0891], ["N", "2i", 0.2148, 0.3431, 0.8828], ["N", "2i", 0.245, 0.1635, 0.0194], ["S", "2i", 0.3728, 0.8463, 0.1213], ["Cl", "2i", 0.3223, 0.1321, 0.5478]], "relaxed_in": "r²SCAN+rVV10", "starting_structure": "a measured one from the Crystallography Open Database"}, "ground_state": {"method": "r²SCAN+rVV10", "program": "our DFT code", "energy_above_hull_meV_per_atom": 174, "magnetic_order": "none"}, "notes_on_the_results": {"notes": ["What a shell has below the lowest energy that is counted, as in the 2s bands of N, O and F, is left out, so its count can be short. That limit may run through a band here, so the marks and centres of N 2p may depend on it.", "The remaining notes are on the crystal's structure and ground state.", "Its volume ends 7% smaller than in the measured structure from which it began. The calculation leaves out thermal and zero-point expansion."]}, "run_times": {"this_property": ["Our DFT code, r²SCAN+rVV10 single point with density of states (78 atoms, 54 k-points, 288-point k-mesh for the density of states): 6.8 min on 16 vCPUs (Intel Xeon)."]}}